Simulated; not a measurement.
{"formula": "NH4LiBeF4", "space_group": "Pna2_1", "property": "elastic stiffness", "method": {"name": "r²SCAN, from the stresses under strains of about 1% with the atoms relaxed, at 0 K", "program": "dft", "known_error": "In our tests of r²SCAN on semiconductors and insulators without moments, the bulk modulus was typically 6% from the measured one (167 crystals), and the shear modulus 4%, mostly too high (57)."}, "notes": ["The constants are the independent ones, in Voigt's notation, with x along a and y in the plane of a and b.", "The first three moduli are a polycrystal's, as Hill's means of Reuss's and Voigt's bounds, and they give the sound speeds and the Debye temperature. The hydrostatic bulk modulus is a single crystal's, in the limit of zero pressure. The minimum conductivity is Cahill's estimate of what vibrations alone would carry in the same solid fully disordered, at high temperature, and isn't the crystal's.", "An elastically stable crystal can still have unstable vibrations.", "The remaining notes are on the crystal's structure and ground state.", "The gap in r²SCAN is typically 20 to 30% too narrow, by our tests."], "values": {"bulk_modulus_GPa": 36.3, "shear_modulus_GPa": 14.7, "young_modulus_GPa": 38.9, "poisson_ratio": 0.32, "elastically_stable": true, "elastic_constants_GPa": {"C11": 54.4, "C12": 23.4, "C13": 32.0, "C22": 49.6, "C23": 29.1, "C33": 55.7, "C44": 14.8, "C55": 14.7, "C66": 20.6}, "density_g_per_cm3": 1.84, "hydrostatic_bulk_modulus_GPa": 36.0, "bulk_modulus_bounds_GPa": [36.0, 36.5], "shear_modulus_bounds_GPa": [14.4, 15.0], "universal_anisotropy_index": 0.24, "bulk_over_shear_modulus": 2.47, "young_moduli_along_x_y_z_GPa": [34.7, 33.2, 30.9], "linear_compressibilities_along_x_y_z_per_TPa": [9.58, 12.0, 6.17], "longitudinal_sound_speed_km_per_s": 5.51, "transverse_sound_speed_km_per_s": 2.83, "mean_sound_speed_km_per_s": 3.17, "debye_temperature_K": 453, "minimum_lattice_thermal_conductivity_W_per_m_K": 1.4}, "structure": {"cell": {"a": 8.693, "b": 8.954, "c": 5.108}, "sites": [["Li", "4a", 0.1906, 0.0856, 0], ["Be", "4a", 0.201, 0.9148, 0.5002], ["N", "4a", 0.0029, 0.7338, 0.0108], ["H", "4a", 0.002, 0.2321, 0.3202], ["H", "4a", 0.0103, 0.8254, 0.1298], ["H", "4a", 0.0953, 0.3245, 0.559], ["H", "4a", 0.0988, 0.6681, 0.0414], ["F", "4a", 0.0218, 0.909, 0.4978], ["F", "4a", 0.2395, 0.2698, 0.1224], ["F", "4a", 0.2421, 0.4322, 0.7123], ["F", "4a", 0.2454, 0.5529, 0.1609]], "relaxed_in": "r²SCAN", "starting_structure": "a calculated one from the Materials Cloud three-dimensional crystals database, as copied in the data set Massive Atomic Diversity"}, "ground_state": {"method": "r²SCAN", "program": "dft", "energy_above_hull_meV_per_atom": 0, "magnetic_order": "none"}, "run_times": {"this_property": ["r²SCAN relaxation in a fixed cell for the elastic constants, 7 runs (44 atoms, 54 k-points): from 14 s (1 step) to 38 s (6 steps) on 16 vCPUs (AMD EPYC), summing to 3.7 min."]}}